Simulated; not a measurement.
{"material": "amorphous Al₃O₃N", "defect": "F in place of O", "method": "These results are calculated by density functional theory, in the hybrid HSE06 unless a key names another functional. The film is modelled by 6 periodic cells, with no surface, which were chosen from 12 for a low energy and a wide gap. First the learned potential PET-MAD-S 1.6 quenched them from the melt at about 60 K/ps, with springs to keep hot anions from pairing. r²SCAN then aged each by keeping whichever of over 100 local disturbances lowered it, and r²SCAN+rVV10 relaxed it to zero stress. Plain r²SCAN then relaxed its atoms once more. Each site is a random O atom of a cell. The film only relaxes about the defect, and isn't melted or annealed with it, so an impurity that was there during growth may be bonded otherwise. Our plane-wave PAW DFT code relaxed each charge at fixed volume and spin, first in r²SCAN (500 eV) from distorted starts and from the neighbouring charges' structures, and then in HSE06 (450 eV) from the best of those, at the k-point (¼, ¼, ¼), with Γ too for the band edges. Spin–orbit coupling and zero-point motion are left out. Charged cells have Kumagai and Oba's correction, and vertical levels that of Gake et al., both in our own code, with the film's dielectric constants from perturbation theory in r²SCAN, at Γ in one to three of its cells.", "known_error": "In our tests, mostly on vacancies, H and main-group guests in oxides and nitrides, a site's thermodynamic level in HSE06 moved by 0.05 eV in VASP at the same structures (root mean square), by 0.2 in a cell four times as large, and by 0.2 with 60% more starts, which moved a mean of six sites by 0.1. Most hardly moved, and a few by 1 eV or more. Those starts moved HSE06's vertical levels by 0.4 eV, and formation energies in both HSE06 and r²SCAN by 0.2, apart from two sites in Si₃N₄. Where we compared them, HSE06's gaps of such cells lay from about 1.5 eV under measured ones (SiO₂ and AlN) to about 1 over (Nb₂O₅), so whether a level near an edge is in a real film's gap isn't settled.", "check_against_measurements": "We found no measured level of an identified defect in an amorphous nitride. In HSE06, eleven vertical levels in amorphous oxides were 0.9 eV from measured absorption, photoemission and detrapping energies (root mean square), which misses our bar of 0.6, though an absorption also has the attraction that these leave out. The error in a change was 1.2 eV, against 2.1 for predicting none. HSE06's thermodynamic levels in two silicate glasses failed against redox potentials in melts: under 80% of pairs were in order, and changes were worse than predicting none. A melt compensates each charge and these cells don't, and the errors follow the defect's charge, by about 1 eV for each unit.", "definitions": "A level is the Fermi level at which two relaxed charges are equal in energy, whatever barrier lies between them. A vertical level keeps the atoms of its first charge, and has no attraction between electron and hole. Each method's edges are its own highest filled and lowest empty levels of the same cell with nothing added. They can be tail states, and they and the film's own traps can lie on the miscoordinated atoms that a fast quench leaves. U is the level at which a charge gains an electron less that at which it loses one. It is given only at sites where every carrier is on or beside the defect, so its mean needn't be the difference of the mean levels. A carrier counts as spread if under about half of it lies in a sphere of 15 atoms' volume. So small a cell can't hold a shallow, hydrogen-like state. A state with no unpaired electron is spin-restricted. Each method has its own state of each charge, which is the lowest that it found, except that one with a spread carrier has to be 0.7 eV lower to count, and one with a carrier trapped elsewhere 0.5 eV. Charges that weren't tried can be lower, as the film itself can trap further carriers. A bond is any contact within 0.45 Å of the covalent radii's sum that no third atom bridges at over 80°. Formation energies have the Fermi level at the method's own valence edge, and exchange atoms with F₂ molecules and O₂ molecules. They leave out what the glass itself gained, where undoing the defect shows a gain. An atom's spin or share is that in its Voronoi cell.", "charges_tried": ["+1", "0", "−1"], "site": "6 of 6", "place_angstrom": [1.27, 7.86, 6.74], "bonds_of_the_O_that_was_there_in_r2scan": "Al at 1.77, Al at 1.94, Al at 1.96, Al at 2.05 Å", "the_host_cells_atoms_by_number_of_bonds_in_r2scan": {"Al": {"4": 30, "5": 16, "6": 2}, "N": {"3": 3, "4": 13}, "O": {"3": 41, "4": 7}}, "structure_before_relaxing_made_from_the_r2scan_host": {"lattice_angstrom": [[10.571, -0.073, -0.04], [-0.075, 10.86, 0.079], [-0.041, 0.079, 10.579]], "positions_angstrom": {"Al1": [8.94, 5.71, 9.36], "Al2": [2.01, 1.91, 4.9], "Al3": [0.2, 10.23, 4.51], "Al4": [6.07, 4.54, 8.64], "Al5": [5.34, 1.67, 9.8], "Al6": [-0.13, 4.74, 6.77], "Al7": [8.74, 5.24, 4.25], "Al8": [7.99, 3.13, 10.71], "Al9": [10.03, 6.71, 1.65], "Al10": [9.63, 2.26, 4.95], "Al11": [1.57, 8.31, 3.0], "Al12": [0.08, 1.65, 10.36], "Al13": [0.91, 4.6, 4.06], "Al14": [5.03, 9.9, 1.09], "Al15": [8.02, 10.0, 6.24], "Al16": [2.28, 0.01, 1.42], "Al17": [7.71, 8.81, 0.85], "Al18": [6.19, 1.69, 6.81], "Al19": [2.73, 2.69, -0.15], "Al20": [0.58, 1.85, 7.75], "Al21": [6.01, 4.5, 5.49], "Al22": [3.66, 4.23, 3.68], "Al23": [4.29, 7.11, 2.81], "Al24": [0.39, 4.37, 10.06], "Al25": [3.97, 7.96, 8.19], "Al26": [6.89, 2.9, 3.47], "Al27": [0.96, 7.15, 8.51], "Al28": [0.68, 9.63, 7.32], "Al29": [5.46, 6.88, 0.22], "Al30": [6.91, 6.31, 2.73], "Al31": [8.07, 0.53, 8.9], "Al32": [3.58, 2.64, 7.57], "Al33": [5.37, 4.1, 1.15], "Al34": [3.34, 5.34, 9.46], "Al35": [7.77, 6.62, 6.83], "Al36": [6.03, 8.68, 5.1], "Al37": [4.52, 1.37, 3.05], "Al38": [3.59, 10.78, 6.03], "Al39": [0.26, 7.02, 5.55], "Al40": [7.05, 8.45, 8.53], "Al41": [7.52, 11.0, 3.33], "Al42": [3.05, -0.09, 9.0], "Al43": [10.13, 9.89, 1.95], "Al44": [3.09, 5.43, 6.42], "Al45": [9.74, 9.33, 10.04], "Al46": [2.92, 8.38, 5.62], "Al47": [2.58, 8.2, 10.83], "Al48": [1.9, 5.64, 1.59], "N49": [0.14, 8.69, 8.81], "N50": [0.01, 5.43, 8.49], "N51": [9.47, 8.42, 1.13], "N52": [4.31, 8.11, 1.16], "N53": [7.45, 0.49, 7.2], "N54": [2.71, 7.12, 9.28], "N55": [7.9, 9.62, 9.66], "N56": [7.01, 4.77, 4.01], "N57": [1.32, 5.42, 5.65], "N58": [7.09, 8.33, 6.63], "N59": [5.13, 5.26, 10.09], "N60": [9.25, 6.0, 5.9], "N61": [1.43, 7.4, 1.42], "N62": [3.48, 4.44, 7.88], "N63": [2.2, 4.49, 0.18], "N64": [1.21, 10.09, 2.79], "O65": [1.08, 2.79, 9.23], "O66": [9.74, 1.16, 8.77], "O67": [9.87, 5.59, 0.27], "O68": [1.92, 9.99, 5.71], "O69": [6.73, 9.95, 1.81], "O70": [4.72, 3.17, 2.85], "O71": [8.3, 1.82, 3.95], "O72": [3.13, 5.62, 2.83], "O73": [9.85, 9.91, 6.1], "O74": [6.52, 5.28, 7.01], "O75": [3.47, 1.07, 4.45], "O76": [7.2, 1.65, 10.07], "O77": [4.47, 1.2, 6.82], "O78": [6.24, 2.77, 5.45], "O79": [7.74, 4.36, 9.42], "O80": [10.08, 2.88, 6.63], "O81": [7.02, 7.21, 0.99], "O82": [1.45, 0.26, 8.03], "O83": [3.75, 7.12, 6.61], "O84": [4.87, 10.8, 10.08], "O85": [4.46, 9.4, 5.41], "O86": [5.84, 7.48, 3.78], "O87": [4.27, 4.78, 5.21], "O88": [4.53, 2.68, 0.38], "O89": [7.04, 3.47, 1.54], "O90": [7.08, 10.03, 4.72], "O91": [3.51, 9.62, 7.82], "O92": [3.01, 7.87, 3.92], "O93": [5.48, 7.89, 9.13], "O94": [0.49, 5.39, 2.6], "O95": [2.13, 3.34, 3.87], "O96": [10.22, -0.06, 0.38], "O97": [9.8, 2.95, 0.26], "O98": [0.29, 8.17, 4.24], "O99": [2.08, 2.31, 6.61], "O100": [2.36, 9.97, 10.57], "O101": [8.01, 6.91, 8.58], "O102": [8.71, 6.39, 2.9], "O103": [9.22, 10.39, 3.33], "O104": [3.4, 1.7, 9.1], "O105": [0.41, 1.23, 4.7], "O106": [5.68, 2.77, 8.27], "O107": [5.38, 5.71, 2.01], "O108": [9.87, 3.87, 4.27], "O109": [6.21, 1.24, 3.05], "O110": [3.98, 0.13, 1.93], "O111": [1.74, 1.57, 0.8], "F112": [1.27, 7.86, 6.74]}}, "gap_in_hse06_ev": 3.96, "gap_in_r2scan_ev": 3.12, "levels": [{"charges": "+1/0", "above_valence_edge_in_hse06_ev": 4.02, "below_conduction_edge_in_hse06_ev": -0.06, "above_valence_edge_in_r2scan_ev": 3.35, "notes_on_hse06": ["Here it lies above the conduction edge, so charge 0 is at best metastable.", "Here the spin changes on the atoms beside the F, and hardly on the F itself."]}, {"charges": "0/−1", "above_valence_edge_in_hse06_ev": 3.87, "below_conduction_edge_in_hse06_ev": 0.09, "above_valence_edge_in_r2scan_ev": 3.31, "notes_on_hse06": ["Here the spin changes on the atoms beside the F, and hardly on the F itself."]}, {"charges": "+1/−1", "above_valence_edge_in_hse06_ev": 3.95, "below_conduction_edge_in_hse06_ev": 0.02, "above_valence_edge_in_r2scan_ev": 3.33}], "vertical_levels": [{"from_charge": "−1", "to_charge": "0", "above_valence_edge_in_hse06_ev": 1.91, "below_conduction_edge_in_hse06_ev": 2.05}], "u_by_charge_in_hse06_ev": {"0": -0.15}, "states_in_hse06": [{"charge": "+1", "unpaired_electrons": 0, "lowest_of_the_charges_tried_at_fermi_levels": "below 3.95 eV", "formation_energy_in_hse06_ev": -1.44, "formation_energy_in_r2scan_ev": -0.76, "correction_included_in_hse06_ev": 0.21, "bonds_of_the_added_F": "Al at 1.75, Al at 1.94, Al at 2.19 Å", "unpaired_electrons_tried_in_either_method": [0], "starts": {"HSE06": 1, "r²SCAN": 8}, "largest_force_ev_per_angstrom": 0.004, "relaxed_positions_of_atoms_that_moved_over_0.15_angstrom": {"Al27": [0.88, 7.1, 8.68], "Al38": [3.61, 10.73, 6.19], "Al39": [0.18, 6.92, 5.45], "Al46": [3.12, 8.43, 5.4], "O68": [1.98, 9.78, 5.85], "O83": [3.57, 7.19, 6.58], "O92": [3.08, 7.92, 3.77], "F112": [0.98, 7.65, 6.83]}}, {"charge": "0", "unpaired_electrons": 1, "carriers": "on or beside the defect", "formation_energy_in_hse06_ev": 2.58, "formation_energy_in_r2scan_ev": 2.59, "bonds_of_the_added_F": "Al at 1.76, Al at 1.85, Al at 2.21 Å", "atoms_with_most_spin": [{"atom": "Al46", "spin": 0.3, "from_the_added_atom_angstrom": 2.7, "bonds": "O at 1.76, O at 1.82, O at 1.84, O at 1.92 Å"}, {"atom": "Al39", "spin": 0.19, "from_the_added_atom_angstrom": 1.8, "bonds": "F at 1.76, O at 1.77, N at 1.92, N at 1.96 Å"}], "other_minima": [{"uncorrected_energy_over_this_in_hse06_ev": -0.29, "unpaired_electrons": 1, "carriers": "some trapped elsewhere in the film"}], "unpaired_electrons_tried_in_either_method": [1], "starts": {"HSE06": 2, "r²SCAN": 16}, "largest_force_ev_per_angstrom": 0.016, "relaxed_positions_of_atoms_that_moved_over_0.15_angstrom": {"Al23": [4.37, 7.13, 2.68], "Al27": [0.86, 7.11, 8.69], "Al38": [3.58, 10.65, 6.19], "Al39": [0.42, 6.93, 5.35], "Al46": [3.01, 8.28, 5.33], "O68": [1.93, 9.78, 5.86], "O92": [3.21, 8.15, 3.59], "F112": [0.89, 7.6, 6.91]}}, {"charge": "−1", "unpaired_electrons": 0, "carriers": "on or beside the defect", "lowest_of_the_charges_tried_at_fermi_levels": "above 3.95 eV", "formation_energy_in_hse06_ev": 6.45, "formation_energy_in_r2scan_ev": 5.9, "correction_included_in_hse06_ev": 0.19, "bonds_of_the_added_F": "Al at 1.78, Al at 1.79 Å", "shortest_new_or_shortened_unbridged_contacts_between_the_films_cations": ["Al27–Al39 at 2.58 Å"], "other_minima": [{"uncorrected_energy_over_this_in_hse06_ev": -0.46, "unpaired_electrons": 0, "carriers": "some trapped elsewhere in the film"}, {"uncorrected_energy_over_this_in_hse06_ev": 0.46, "unpaired_electrons": 2, "carriers": "some trapped elsewhere in the film"}], "unpaired_electrons_tried_in_either_method": [0, 2], "starts": {"HSE06": 3, "r²SCAN": 29}, "largest_force_ev_per_angstrom": 0.033, "relaxed_positions_of_atoms_that_moved_over_0.15_angstrom": {"Al2": [2.05, 1.77, 4.82], "Al27": [0.79, 7.05, 8.38], "Al28": [0.5, 9.75, 7.57], "Al37": [4.58, 1.61, 2.58], "Al38": [3.92, 11.13, 5.5], "Al39": [0.26, 7.05, 5.86], "Al46": [3.12, 8.69, 5.56], "N50": [-0.1, 5.27, 8.56], "O68": [2.24, 10.58, 5.28], "O70": [4.81, 3.4, 2.81], "O73": [9.91, 10.05, 6.17], "O75": [3.73, 1.48, 4.16], "O77": [4.52, 1.31, 6.7], "O83": [3.69, 7.23, 6.54], "O85": [4.65, 9.57, 5.35], "O88": [4.53, 2.52, 0.58], "O91": [3.69, 9.6, 7.93], "O92": [3.11, 8.02, 3.9], "O98": [0.44, 8.24, 4.48], "O109": [6.25, 1.33, 2.9], "F112": [1.72, 8.8, 6.65]}}]}